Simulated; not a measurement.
{"what": "the Si 2p and O 1s XPS lines at a defect", "defect": "a vacancy of O", "place": "4.8 Å into the amorphous SiO₂ from interface 1, monoclinic HfO₂(001) under amorphous SiO₂", "stack": "monoclinic HfO₂(001) on amorphous SiO₂", "series": ["XPS lines: the O vacancy in a stack of monoclinic HfO₂(001) on amorphous SiO₂, by its depth at interface 1, monoclinic HfO₂(001) under amorphous SiO₂"], "model": "The clean cell has 267 atoms and is 11.5 × 11.6 Å in the plane. It repeats 13 Å of monoclinic HfO₂ and 14 Å of amorphous SiO₂, with no vacuum. The periodic stack has 13 Å of monoclinic HfO₂(001), at its own lattice, and 14 Å of amorphous SiO₂, with two abrupt interfaces and no hydrogen. The glass was melted and quenched between the crystal's faces, with springs to keep the crystal whole, on the learned potential NEP89, and then annealed on the learned potential PET-MAD, while a restraint kept the layers from polarising along the normal. This one was chosen from 8 that r²SCAN relaxed, by their energies, gaps, built-in fields and odd coordinations. r²SCAN aged it by keeping whichever of 377 local disturbances lowered it, and relaxed its atoms and its period. It is one model of many possible local structures.", "method": "XPS binding energies by ΔSCF in VASP 6.6.1, with plane waves to 420 eV and PAW potentials, in the screened hybrid HSE06, the meta-GGA r²SCAN and the GGA PBEsol, each self-consistent. A binding energy is the total energy with one core electron taken from one atom, less the ground state's, with the atoms held. The valence electrons relax about the hole. The hole is spherical and has no spin, and the other core electrons are frozen, so there are no multiplets, spin–orbit splittings, satellites or widths. The structures were relaxed beforehand in our DFT code's HSE06. The runs have the one k-point (¼, ¼, ¼). The electron leaves the cell, and the hole's periodic images are removed by this study's own solution of Komsa and Pasquarello's model, with the layers' calculated optical permittivities. That leaves a lone hole at its nearest interface, with the thick layer on each side going on for ever, and with any layer of under 8.5 Å between them as it is. No layer has free carriers. The defect has the lowest form that a search found near its site, from starts that were built by rule or proposed by learned potentials. It's named as it was built, and its bonds show what it became. Only a few of the added and near atoms have a hole. Most near ones were picked for a bond to an added atom or for the largest change of their potential in our DFT code, so they aren't typical. Each charge has the spin that a search for lower electronic states found in our DFT code, and keeps it with the hole. Of the charges that stayed at the defect, those given are up to three that HSE06 has lowest as the Fermi level crosses the gap of monoclinic HfO₂, with the one at its top, and the neutral one of a bare O vacancy. None under −4 was tried, and those over +4 only for some impurities and added protons. The defect's own images are removed by that model too, with static permittivities, and its cell is lined up with the clean stack at the far atoms. The PAW files are Hf_sv_GW, O and Si_GW. VASP's warning from BRMIX comes once, as a charged cell's run starts from neutral atoms' densities, and is harmless there. Where mixing didn't settle, a run went on by direct minimisation, and any error from FEXCP is that first try's.", "known_errors": "Against measurements, this study's HSE06 values (r²SCAN's at metals) were off on average by 0.32 eV (28.4%) in 55 shifts of atoms at interfaces or defects (with the right sign in 50 of the 51 of 0.3 eV or more), 0.33 eV (12.1%) in 16 shifts between layers (with the right sign in 16 of the 16 of 0.3 eV or more) and 0.42 eV (42% of a typical shift of 1 eV) in 38 lines counted from another element's or from a metal's Fermi level. Our marks are 25% with nine right signs in ten for each of the first two groups, and 0.5 eV for the third. By those, the first misses. Without GeO₂'s values, whose miss led us to change Ge's PAW file, the first group was 0.29 eV (26.6%) off, and the first misses. 49 more measured values have no calculated one. A measured peak's assignment to a bonding is itself often inferred, and some were measured on another shell, as Ga's and Ge's 3d. Of the shifts in the first two groups, Si's 36 were 0.20 eV (10.8%) off; O's 12 were 0.50 eV (32.1%) off. As a test of the frozen core, HSE06's shifts between gas molecules were set against all-electron ΔSCF in PySCF: Si 2p was, on average over 5 shifts, 0.26 eV (12%) too large; O 1s was, on average over 15 shifts, 0.02 eV (1%) off. In r²SCAN, a cell of twice the area moved six shifts in three clean stacks by up to 0.04 eV (4% of a shift of 1 eV), and a 4 × 4 mesh of k-points by up to 0.01. A shift between two layers includes this model's interface dipole. Its error can only be judged from the band offsets, which have the functional's own error too. In our DFT code's HSE06 its barrier for holes from monoclinic HfO₂ into amorphous SiO₂, as a mean over its interfaces, is 0.44 eV (43%) under the median of 2 laboratories' measurements. Over this study's defects the size checks average 0.02, 0.03 and 0.07 eV at charges 0, ±1 and ±2 (about 9, 3 and 6% of the initial-state changes), though far-reaching forms have none. At ±3 and ±4, where few have one, the correction for the defect's images averages 0.4 eV (25%). No higher charge has one, so those are the least sure. ", "notes": ["No value is given where a run didn't converge or gave no result. That is so in HSE06 for Si167 in charge +2 and Si153 in charge +2.", "No value is given where the hole pulls an empty level under the filled ones, and draws electrons into it, which sudden photoemission need not do. That is so in r²SCAN and PBEsol for Si167 in charge +2 and Si153 in charge +2, and in PBEsol for O201 in charge +2.", "A hole and its periodic images can pull an empty level under the filled ones, and the lowest state then has electrons in that level, which sudden photoemission need not put there. Where that happened or was likely, or the run didn't settle, the value is instead that of the state which direct minimisation reaches from the ground state's orbitals, with no empty bands, of which VASP warns. That is so in r²SCAN for O201 in charge +2."], "conventions": "A shift is positive where the binding energy is higher, and counts from a layer's mean line in the clean stack: Si 2p from that of the amorphous SiO₂ and O 1s from that of the monoclinic HfO₂. A mean line is that of the layer's regular inner atoms, with their mean initial state and the mean screening of up to three of them. A shift's initial-state part is that of the core's Kohn–Sham level in the ground state, and its final-state part is the rest, which comes from how the hole is screened. Each binding energy is calculated as a difference from the same line in a gas, and put on an absolute scale by the measured Si 2p at 107.3 eV in SiH₄ (as given in Ozaki, arXiv:1607.05544, 2016) and O 1s at 539.9 eV in H₂O (as given in Huang, J. Chem. Theory Comput., 20, 7990, 2024). A shift uses no measured value. The valence edge of monoclinic HfO₂ is its bulk's, at the layer's middle in the clean stack, in each functional's own bands, and a crystal's includes spin–orbit coupling. Its distance from this cell's last filled level is our DFT code's, with r²SCAN's for PBEsol. A measurement from the Fermi level is higher by that level's height over the edge. An IAO charge is an atom's charge in our DFT code's intrinsic atomic orbitals, in HSE06, without the hole. Atoms keep their numbers in the clean stack. A depth counts from the plane that divides two layers, which an interface's own atoms can lie on either side of. Interface 1 is monoclinic HfO₂(001) under amorphous SiO₂. Interface 2 is monoclinic HfO₂(001) over amorphous SiO₂. Added atoms follow the last. A change is an atom's binding energy with the defect, less its own in the clean stack. Places in Å count from the defect's centre, with z across the layers. A size check is what a cell of twice the area, relaxed again, would add to a line's initial-state part, going by the potential at that atom in our DFT code's HSE06. The values don't include it.", "mean_lines_of_the_clean_stack": [{"line": "O 1s", "layer": "monoclinic HfO₂", "inner_atoms": 50, "of_which_a_hole_counts_in_the_mean": 3, "shift_eV": "the zero", "O 1s binding energy from the valence edge of monoclinic HfO₂, eV": {"HSE06": 527.41, "r²SCAN": 528.12, "PBEsol": 528.53}, "standard_deviation_of_their_initial_state_shifts_in_PBEsol_eV": 0.21, "slope_of_the_layer's_initial_state_shifts_along_z_in_PBEsol_eV_per_nm": 0.04, "part of the line that is screening by the other layers, in the continuum model, eV": 0.05}, {"line": "Si 2p", "layer": "amorphous SiO₂", "inner_atoms": 20, "of_which_a_hole_counts_in_the_mean": 3, "shift_eV": "the zero", "Si 2p binding energy from the valence edge of monoclinic HfO₂, eV": {"HSE06": 100.25, "r²SCAN": 100.96, "PBEsol": 101.05}, "standard_deviation_of_their_initial_state_shifts_in_PBEsol_eV": 0.18, "slope_of_the_layer's_initial_state_shifts_along_z_in_PBEsol_eV_per_nm": 0.07, "part of the line that is screening by the other layers, in the continuum model, eV": -0.1}, {"line": "O 1s", "layer": "amorphous SiO₂", "inner_atoms": 38, "of_which_a_hole_counts_in_the_mean": 3, "shift_eV": {"HSE06": 1.82, "r²SCAN": 1.88, "PBEsol": 1.8}, "O 1s binding energy from the valence edge of monoclinic HfO₂, eV": {"HSE06": 529.23, "r²SCAN": 530.0, "PBEsol": 530.33}, "standard_deviation_of_their_initial_state_shifts_in_PBEsol_eV": 0.17, "slope_of_the_layer's_initial_state_shifts_along_z_in_PBEsol_eV_per_nm": 0.07, "part of the line that is screening by the other layers, in the continuum model, eV": -0.1}], "the_same_atoms_in_the_clean_stack": [{"atom": "Si167", "place": "4.8 Å into the amorphous SiO₂ from interface 1", "bonds_angstrom": {"O199": 1.598, "O259": 1.605, "O221": 1.632, "O201": 1.633}, "iao_charge": 1.84, "Si 2p shift, eV": {"HSE06": -0.26, "r²SCAN": -0.27, "PBEsol": -0.25}, "parts_of_PBEsol's_shift_eV": {"initial_state": -0.2, "final_state": -0.05}}, {"atom": "Si153", "place": "5.7 Å into the amorphous SiO₂ from interface 1", "bonds_angstrom": {"O264": 1.612, "O259": 1.616, "O219": 1.627, "O261": 1.639}, "iao_charge": 1.86, "Si 2p shift, eV": {"HSE06": 0.21, "r²SCAN": 0.2, "PBEsol": 0.2}, "parts_of_PBEsol's_shift_eV": {"initial_state": 0.22, "final_state": -0.02}}, {"atom": "O201", "place": "6.2 Å into the amorphous SiO₂ from interface 1", "bonds_angstrom": {"Si176": 1.614, "Si167": 1.633}, "bond_angles_degrees": [130], "iao_charge": -0.92, "O 1s shift, eV": {"HSE06": 1.8, "r²SCAN": 1.85, "PBEsol": 1.76}, "parts_of_PBEsol's_shift_eV": {"initial_state": 0.09, "final_state": 1.67}}], "with_the_defect": [{"charge": "+2", "net_spin_moment_mu_B": 0, "Fermi levels at which our DFT code's HSE06 has it lowest of the charges that stayed at the defect, in eV over the valence edge of monoclinic HfO₂ where that layer comes nearest, in a gap of 5.68 eV": [0.0, 1.48], "place": "4.9 Å into the amorphous SiO₂ from interface 1", "atoms_with_a_hole": [{"atom": "Si167", "which": "2.2 Å from the defect's centre", "place": "4.6 Å into the amorphous SiO₂ from interface 1", "bonds_angstrom": {"O199": 1.543, "O221": 1.561, "O201": 1.579}, "bond_angles_degrees": [116, 119, 125], "iao_charge": 1.89, "size_check_eV": -0.02}, {"atom": "Si153", "which": "2.3 Å from the defect's centre", "place": "6.0 Å into the amorphous SiO₂ from interface 1", "bonds_angstrom": {"O261": 1.56, "O219": 1.561, "O264": 1.565}, "bond_angles_degrees": [117, 120, 123], "iao_charge": 1.92, "size_check_eV": -0.01}, {"atom": "O201", "which": "2.4 Å from the defect's centre", "place": "6.1 Å into the amorphous SiO₂ from interface 1", "bonds_angstrom": {"Si167": 1.579, "Si176": 1.691}, "bond_angles_degrees": [123], "iao_charge": -0.87, "O 1s shift, eV": {"HSE06": 4.72, "r²SCAN": 4.73}, "change_eV": {"HSE06": 2.92, "r²SCAN": 2.87}, "size_check_eV": -0.08}], "near_atoms_angstrom": {"O199": [0.48, -1.54, -1.42], "Si167": [-0.41, -2.1, -0.29], "Si153": [1.06, 1.64, 1.13], "O201": [-0.03, -2.08, 1.24], "O264": [-0.32, 1.55, 1.85], "O261": [1.27, 2.37, -0.23], "O219": [2.3, 0.88, 1.71], "O232": [0.06, 1.78, -2.48], "O221": [-1.8, -2.73, -0.66], "O136": [-2.96, 1.64, -0.1], "Si151": [0.82, 2.96, -1.73], "Si155": [1.87, -2.18, -2.18], "O242": [-2.28, 1.16, -2.66], "O197": [2.73, -0.84, -2.41], "O240": [3.75, 0.31, -0.35], "Si178": [-3.41, 1.06, -1.54], "Si183": [-1.42, 2.55, 2.68]}, "PBEsol's initial-state changes of the near atoms' lines, with no hole, eV": {"O199 1s": 2.94, "Si167 2p": 2.97, "Si153 2p": 2.97, "O201 1s": 2.97, "O264 1s": 3.03, "O261 1s": 2.63, "O219 1s": 2.76, "O232 1s": 1.07, "O221 1s": 2.59, "O136 1s": 0.86, "Si151 2p": 1.23, "Si155 2p": 1.4, "O242 1s": 0.79, "O197 1s": 1.04, "O240 1s": 1.29, "Si178 2p": 0.65, "Si183 2p": 1.82}}, {"charge": "0", "net_spin_moment_mu_B": 0, "Fermi levels at which our DFT code's HSE06 has it lowest of the charges that stayed at the defect, in eV over the valence edge of monoclinic HfO₂ where that layer comes nearest, in a gap of 5.68 eV": [1.5, 5.68], "place": "4.9 Å into the amorphous SiO₂ from interface 1", "new_bonds_angstrom": {"Si153–Si167": 2.47}, "atoms_with_a_hole": [{"atom": "Si167", "which": "1.3 Å from the defect's centre", "place": "5.0 Å into the amorphous SiO₂ from interface 1", "bonds_angstrom": {"O199": 1.609, "O201": 1.647, "O221": 1.665, "Si153": 2.472}, "iao_charge": 1.38, "Si 2p shift, eV": {"HSE06": -0.79, "r²SCAN": -0.85, "PBEsol": -0.74}, "parts_of_PBEsol's_shift_eV": {"initial_state": -0.18, "final_state": -0.56}, "change_eV": {"HSE06": -0.52, "r²SCAN": -0.58, "PBEsol": -0.48}, "parts_of_PBEsol's_change_eV": {"initial_state": 0.02, "final_state": -0.5}, "size_check_eV": -0.03}, {"atom": "Si153", "which": "1.4 Å from the defect's centre", "place": "5.7 Å into the amorphous SiO₂ from interface 1", "bonds_angstrom": {"O264": 1.629, "O219": 1.647, "O261": 1.658, "Si167": 2.472}, "iao_charge": 1.43, "Si 2p shift, eV": {"HSE06": -0.42, "r²SCAN": -0.48, "PBEsol": -0.38}, "parts_of_PBEsol's_shift_eV": {"initial_state": 0.15, "final_state": -0.53}, "change_eV": {"HSE06": -0.63, "r²SCAN": -0.68, "PBEsol": -0.58}, "parts_of_PBEsol's_change_eV": {"initial_state": -0.08, "final_state": -0.5}, "size_check_eV": -0.02}, {"atom": "O201", "which": "2.6 Å from the defect's centre", "place": "6.3 Å into the amorphous SiO₂ from interface 1", "bonds_angstrom": {"Si176": 1.616, "Si167": 1.647}, "bond_angles_degrees": [132], "iao_charge": -0.91, "O 1s shift, eV": {"HSE06": 1.57, "r²SCAN": 1.63, "PBEsol": 1.55}, "parts_of_PBEsol's_shift_eV": {"initial_state": 0.11, "final_state": 1.44}, "change_eV": {"HSE06": -0.23, "r²SCAN": -0.22, "PBEsol": -0.21}, "parts_of_PBEsol's_change_eV": {"initial_state": 0.01, "final_state": -0.22}, "size_check_eV": -0.01}], "near_atoms_angstrom": {"Si167": [-0.12, -1.33, 0.1], "Si153": [0.62, 0.92, 0.8], "O199": [0.59, -1.67, -1.3], "O261": [0.89, 2.18, -0.23], "O264": [-0.49, 1.33, 1.93], "O201": [0.42, -2.1, 1.45], "O221": [-1.59, -2.07, -0.15], "O219": [2.1, 0.72, 1.5], "O232": [-0.1, 1.87, -2.54], "O136": [-2.71, 2.03, -0.38], "Si151": [0.63, 2.96, -1.63], "Si155": [1.94, -2.12, -2.07], "O197": [2.73, -0.74, -2.41], "Si183": [-1.38, 2.39, 2.77], "O240": [3.87, 0.46, -0.37], "O242": [-2.43, 1.16, -2.87], "Si170": [3.7, 0.69, 1.21]}, "PBEsol's initial-state changes of the near atoms' lines, with no hole, eV": {"Si167 2p": 0.02, "Si153 2p": -0.08, "O199 1s": 0.1, "O261 1s": -0.01, "O264 1s": 0.13, "O201 1s": 0.01, "O221 1s": -0.03, "O219 1s": -0.05, "O232 1s": -0.05, "O136 1s": 0.06, "Si151 2p": 0.06, "Si155 2p": 0.06, "O197 1s": -0.1, "Si183 2p": 0.07, "O240 1s": 0.0, "O242 1s": -0.03, "Si170 2p": 0.01}}], "agreement_of_the_functionals_on_the_changes": {"margin": 0.1, "all methods": {"on_each_atom's_sign": {"agree": 4, "disagree": 0}, "on_each_pair's_order": {"agree": 5, "disagree": 0, "too_close_to_tell": 1}}, "r²SCAN against HSE06": {"on_each_atom's_sign": {"agree": 4, "disagree": 0}, "on_each_pair's_order": {"agree": 5, "disagree": 0, "too_close_to_tell": 1}, "mean_difference": -0.0375, "mean_absolute_difference_as_percent_of_the_mean_size": 4.0, "mean_absolute_difference_in_changes_between_atoms_as_percent_of_their_mean_size": 1.9}, "PBEsol against HSE06": {"on_each_atom's_sign": {"agree": 3, "disagree": 0}, "on_each_pair's_order": {"agree": 2, "disagree": 0, "too_close_to_tell": 1}, "mean_difference": 0.0367, "mean_absolute_difference_as_percent_of_the_mean_size": 8.0, "mean_absolute_difference_in_changes_between_atoms_as_percent_of_their_mean_size": 7.5}}, "median minutes for one hole on 32 CPUs, with each functional starting from the last one's orbitals": {"PBEsol": 7.5, "r²SCAN": 8.3, "HSE06": 40.9}, "run_times": ["single points of the ground state in VASP, in PBEsol, then r²SCAN, then HSE06, 3 runs (266 to 267 atoms): 4,178 to 6,464 s each on 32 vCPUs (AMD EPYC, Intel Xeon).", "single points with a core hole in VASP, in PBEsol, then r²SCAN, then HSE06, 17 runs (266 to 267 atoms): 2,412 to 19,139 s each on 32 vCPUs (AMD EPYC, Intel Xeon).", "single points with a core hole in VASP, in PBEsol, then r²SCAN, 2 runs (266 atoms): 2,826 to 4,795 s each on 32 vCPUs (AMD EPYC).", "single points with a core hole and no empty bands in VASP, from PBEsol's ground state, in PBEsol, then r²SCAN (266 atoms): 1,285 s on 32 vCPUs (AMD EPYC)."]}